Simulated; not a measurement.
{"formula": "Ta3W", "space_group": "P4/mmm", "property": "shifts of the vibrations at Γ with pressure", "method": {"name": "harmonic modes at Γ, from force constants by perturbation theory in r²SCAN, in cells with 2% less and more volume, with the shape and atoms relaxed", "program": "The DFT code, with our own scripts for the modes and their slopes", "known_error": "In our only test on a metal, Sb, the slope was nearly twice the measured one, while in 14 insulators without moments, half of 62 measured slopes, all under 10 cm⁻¹ per GPa, were met within 0.4."}, "notes": ["A Grüneisen parameter is −d ln ν/d ln V, and a slope is that times the frequency over the bulk modulus, both at zero pressure and 0 K.", "In our tests, two codes' Grüneisen parameters differed by up to 0.15 for lines above 170 cm⁻¹, and mostly by up to 0.4 for those from 90 to 150, and none under 90 was compared. For a line near 90 cm⁻¹ that pressure softens fast, they were −5.9 and −4.4.", "In our tests on 20 non-magnetic metals in r²SCAN, 1.5 times the k-points along each axis changed the highest line's Grüneisen parameter by 3% or less in 18, and by 10 and 14% in the other two.", "The k-points can move a metal's low modes far: in our tests a denser mesh raised one by half in one metal, and made a large imaginary one real in another.", "The values leave out spin–orbit coupling."], "caution": "Some of these results are doubtful; see the notes after them.", "values": {"highest_mode_slope_cm-1_per_GPa": 1.5, "highest_mode_gruneisen_parameter": 1.82, "least_gruneisen_parameter_of_modes_from_50_cm-1": 1.1, "modes": [{"frequency_cm-1": 119, "symmetry": "Eu", "allowed_in": "infrared", "gruneisen_parameter": 1.4, "slope_cm-1_per_GPa": 0.8, "kinetic_energy_and_motion": "Ta 72%, W 28%"}, {"frequency_cm-1": 154, "symmetry": "B2u", "allowed_in": "neither Raman nor infrared", "gruneisen_parameter": 1.1, "slope_cm-1_per_GPa": 0.8, "kinetic_energy_and_motion": "Ta 100%"}, {"frequency_cm-1": 158, "symmetry": "A2u", "allowed_in": "infrared", "gruneisen_parameter": 1.3, "slope_cm-1_per_GPa": 0.9, "kinetic_energy_and_motion": "W 70%, Ta 30%"}, {"frequency_cm-1": 166, "symmetry": "Eu", "allowed_in": "infrared", "gruneisen_parameter": 2.8, "slope_cm-1_per_GPa": 2.0, "kinetic_energy_and_motion": "Ta 58%, W 42%"}, {"frequency_cm-1": 179, "symmetry": "A2u", "allowed_in": "infrared", "gruneisen_parameter": 1.65, "slope_cm-1_per_GPa": 1.3, "kinetic_energy_and_motion": "Ta 95%"}, {"frequency_cm-1": 187, "symmetry": "Eu", "allowed_in": "infrared", "gruneisen_parameter": 1.82, "slope_cm-1_per_GPa": 1.5, "kinetic_energy_and_motion": "Ta 96%"}], "bulk_modulus_GPa": 227, "percent_change_of_axes_for_1_percent_of_volume": {"a": 0.33, "c": 0.34}}, "structure": {"cell": {"a": 4.615, "c": 3.265}, "sites": [["Ta", "1a", 0, 0, 0], ["Ta", "2e", 0, 0.5, 0.5], ["W", "1c", 0.5, 0.5, 0]], "relaxed_in": "r²SCAN", "starting_structure": "a calculated one from the Alexandria database"}, "ground_state": {"method": "r²SCAN", "program": "dft", "energy_above_hull_meV_per_atom": 28, "magnetic_order": "none"}, "notes_on_the_results": {"notes": ["If it's really a metal, free electrons largely hide the infrared lines.", "A separate calculation of its harmonic spectrum, by frozen waves, found no imaginary mode at its own wavevectors.", "The remaining notes are on the crystal's structure and ground state.", "The crystal lies 28 meV per atom above another structure of this formula, one from Alexandria in space group Immm."]}, "run_times": {"this_property": ["r²SCAN relaxation in a fixed cell, 7 runs (4 atoms, 2,800 k-points, 1 step): 4 to 12 s each on 16 vCPUs, summing to 61 s.", "r²SCAN DFPT Γ-point phonons with their ground state, 3 runs (4 atoms, 2,744 k-points): 4.9 to 8.2 min each on 16 vCPUs (Intel Xeon), summing to 19 min.", "Together these used 5.4 vCPU-hours."]}}